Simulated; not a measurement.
{"formula": "Co2PtTe6", "space_group": "P-31m", "property": "one free layer's structure and bands, and the energy to peel it off the crystal", "method": {"name": "r²SCAN+rVV10", "program": "dft", "known_error": "In our tests its exfoliation energies lay within the wide scatter of measurements for three crystals and 35% under the one measurement for a fourth, and of gapless layers only graphene has been compared, whose work function it put 0.3 eV too low."}, "notes": ["Energies are for each Å² that the layer has in the crystal.", "The layer's values leave out spin–orbit coupling.", "The shortest contact between the crystal's layers is Te–Te.", "The layer was relaxed with about 14 Å of vacuum between its images, keeping its symmetry, and wasn't tested for distortions or unstable vibrations. Its cell is converged to about 0.3% by its stress, with any steps made between relaxations in fixed cells.", "The space group and the ground state are the bulk crystal's, as are the sizes of the errors in the later notes, though their warnings about the method hold for the layer too."], "structure": {"free_layer": {"layer_group_in_its_standard_setting": "p-31m", "cell": {"a": 6.403, "b": 6.403, "gamma": 120.0}, "columns": ["element", "x", "y", "height_Å"], "atoms": [["Co", 0.3333, 0.6667, 0.0], ["Co", 0.6667, 0.3333, 0.0], ["Pt", 0.0, 0.0, 0.0], ["Te", 0.0, 0.3494, -1.458], ["Te", 0.3494, 0.0, -1.458], ["Te", 0.6506, 0.6506, -1.458], ["Te", 0.0, 0.6506, 1.458], ["Te", 0.3494, 0.3494, 1.458], ["Te", 0.6506, 0.0, 1.458]], "relaxed_in": "r²SCAN+rVV10"}, "bulk_crystal": {"cell": {"a": 6.702, "c": 5.396}, "sites": [["Co", "2c", "1/3", "2/3", 0], ["Pt", "1a", 0, 0, 0], ["Te", "6k", 0.3483, 0, 0.2434]], "relaxed_in": "r²SCAN+rVV10", "starting_structure": "a calculated one from the Alexandria database"}}, "values": {"exfoliation_energy_meV_per_Å2": 37.5, "exfoliation_energy_meV_per_atom": 162, "layer_band_gap_eV": 0.0, "layer_states_at_fermi_level_per_eV_per_atom": 0.42, "layer_work_function_eV": 5.15, "layer_magnetic_order": "none", "layer_thickness_between_outermost_nuclei_Å": 2.92, "layer_strain_when_freed_percent": -4.5, "layer_spacing_in_the_crystal_Å": 5.4, "shortest_contact_between_layers_Å": 3.44}, "ground_state": {"method": "r²SCAN+rVV10", "program": "dft", "energy_above_hull_meV_per_atom": 11, "magnetic_order": "none"}, "run_times": {"this_property": ["r²SCAN+rVV10 single point, 9 runs (9 atoms): from 10 s to 45 s (both of those: 1,053 k-points) on 16 vCPUs (AMD EPYC), summing to 3.2 min.", "r²SCAN+rVV10 single point, 2 runs (9 atoms, 81 k-points, cell with vacuum): 17 s each on 4 vCPUs (AMD EPYC).", "r²SCAN+rVV10 relaxation in a fixed cell, 5 runs (9 atoms, 81 k-points, cell with vacuum, 5 steps): 7 to 12 s each on 16 vCPUs (AMD EPYC), summing to 55 s.", "r²SCAN+rVV10 single point with band energies (9 atoms, 81 k-points, bands at 50 k-points, cell with vacuum): 12 s on 16 vCPUs (AMD EPYC).", "Together these used 71 vCPU-minutes."]}}